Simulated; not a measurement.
{"layers_of": "C", "formula": "C", "series": "Only the coverage changes.", "face": "TiSi(210)", "about": "Part of a network of reactions for the thermal atomic layer deposition of TiSi on itself. The slab was cut from the crystal at rev-vdW-DF2's lattice (a = 6.520, b = 3.632, c = 4.994 Å), and is 8.2 Å thick, with its lowest 56% of atoms held and Si outermost. In rev-vdW-DF2 it had the lowest surface energy of 38 endings of 9 low-index faces that aren't polar, each in its smallest cell, at chemical potentials midway between those of the film's equilibria with its two neighbouring solids. In rev-vdW-DF2's tests of this slab with Cl, CO and an adatom, a finer k-mesh than the energies' moved an energy of adsorption by up to 0.005 eV (0.3%), a wider cell (where the site was the same) by 0.006 eV (0.4%), and more held layers by 0.03 eV (1.6%), where the percentages are of those energies' mean size.", "method": "Plane-wave PAW DFT in our DFT code. rev-vdW-DF2 made the structures and vibrations, from starts that learned potentials proposed, and r²SCAN+rVV10, optB88-vdW and RPBE are single points on those structures. optB88-vdW is close kin to rev-vdW-DF2, so their agreement shows little. RPBE has no dispersion, so it binds large fragments too weakly, to the slab and to each other. A star marks what is adsorbed. Energies are electronic, with no zero-point energy unless they say so. PET-MAD ran with D3 dispersion. The slab is Ti32Si32, with its lowest 36 atoms held, in a cell of 0.97 nm² by 22.5 Å, with a dipole correction. Its k-mesh is 2×2 shifted for structures and 3×3 shifted for energies, which are extrapolated from a Gaussian smearing of 0.2 eV. Each energy had a search for lower electronic states. rev-vdW-DF2's also tested for a magnet, and the other methods have spin only where it found one. Each layer is the lowest that was found with every copy whole and touching the slab, and with no atom of the slab over about 1.8 Å from its site. It has to repeat with the cell, so an order that doesn't fit is missed. Copies may not come within bonding distance, of about 1.25 single bonds, except by metal, Si or B atoms, or as bare P. Nothing here tests a layer against breaking up, or against a compound of the film.", "known_errors": ["Against 9 binding energies of H, O and small molecules on Ru, Rh and Ir, derived from measurements, the mean absolute error was 0.33 eV (29% of the mean size) in rev-vdW-DF2, 0.49 (43%) in r²SCAN+rVV10, 0.33 (29%) in optB88-vdW and 0.29 (25%) in RPBE. In rev-vdW-DF2, all of them were too strong. RPBE's error is mostly that of NH₃ and two alkanes, which it binds too weakly or not at all. In rev-vdW-DF2, 7 differences between them of over 0.2 eV (0.61 on average) were 25% off, and 100% had the right sign. So rev-vdW-DF2 missed our pass mark (0.2 eV and 25%, with differences under 50% off and 85% right in sign). Trends between faces are barely tested. No measured case had a halogen, a precursor or a large ligand, or was on Mo or a compound.", "Against the 7 densest layers seen in vacuum on Ru and Rh, the mean absolute error was 0.10 of a layer (17% of the mean size) in rev-vdW-DF2, 0.14 (23%) in r²SCAN+rVV10, 0.10 (17%) in optB88-vdW and 0.08 (14%) in RPBE. Ours end where one more molecule binds by under 30 kT, partly at assumed temperatures, and Cl's and Br's were 56% and 31% too dense in rev-vdW-DF2, though slow sticking may limit the measured ones. Against 2 measured falls of binding with coverage on Ru, the mean absolute error was 0.18 eV (41% of the mean size) in rev-vdW-DF2, 0.15 (34%) in r²SCAN+rVV10, 0.18 (40%) in optB88-vdW and 0.07 (16%) in RPBE. So rev-vdW-DF2 met our pass mark (20% in the layers, and 0.2 eV and 50% in the falls). No measured case was of a large ligand, or on Mo or a compound.", "For 42 random fragments and faces, a search twice as long from another seed differed by 0.010 eV a copy on average over 216 counts (4% of their mean change with coverage), and 0.24 at worst, where no atom of the slab had moved by over 0.8 Å. Where one had, it was 0.037 eV a copy on average over 69 counts (11% of their mean change with coverage), and 0.23 at worst.", "In 54 random cases with no spin in the narrower cells, VASP's r²SCAN+rVV10 gave the changes in a copy's mean energy with coverage within 0.011 eV of this program's on average (2.4% of their mean size), and 0.05 eV at worst."], "search": "At each count the learned potential PET-MAD began 64 to 112 relaxations, of ordered and random arrangements and of changes to the lowest. Another learned potential also ranked the lowest, with short anneals. DFT relaxed up to 5 of each count, and a lower one may exist.", "reaction": "CH4(g) → C* + 2 H2(g)", "how_to_read": "A further copy's energy is the mean for those added since the row before. Structures have z from the clean slab's highest atom. Only the last listed copy vibrates, with everything else still, and it needn't be a typical one.", "clean_face_in_rev-vdW-DF2": {"sides_Å": [[10.96, 0.0], [-4.55, 8.89]], "repeats_of_its_smallest_cell": 2, "work_function_eV": 4.59, "highest_atoms_Å": "Si 6.18 3.92 -0.66; Si 3.90 8.36 -0.66; Si 1.31 2.72 -0.66; Si -0.97 7.17 -0.66; Ti 3.59 3.91 -0.83; Ti 1.31 8.36 -0.83; Ti -0.22 0.63 -0.83; Ti -2.49 5.07 -0.83; Ti 5.59 6.35 -0.42; Ti 7.86 1.90 -0.42; Ti 0.66 5.27 -0.41; Ti 2.94 0.82 -0.42; Si 2.96 6.28 0.00; Si 5.24 1.83 0.00; Si -0.94 3.18 0.00; Si -3.21 7.63 0.00"}, "layers": [{"copies": 1, "per_nm²": 1.0, "each_further_copy_eV": {"rev-vdW-DF2": 1.93, "r²SCAN+rVV10": 2.18, "optB88-vdW": 1.96, "RPBE": 2.46, "range": "0.53 eV, 25% of their mean size (0.25 eV without RPBE)", "signs": "agree"}, "in_rev-vdW-DF2": {"copies_by_their_bonds": {"C to 2 Si and 4 Ti": 1}, "bonds_to_the_slab_Å": {"C–Si": "1.95", "C–Ti": "1.97 to 2.41"}, "copies_under_a_slab_atom": 1, "mean_bader_charge_e": -2.16, "work_function_eV": 4.44, "largest_move_of_a_slab_atom_Å": 0.36, "the_last_copy's_wavenumbers_cm-1": "350 597 711", "structure_Å": "C 3.99 1.47 -1.45"}}, {"copies": 4, "per_nm²": 4.1, "mean_of_all_copies_eV": {"rev-vdW-DF2": 1.93, "r²SCAN+rVV10": 2.23, "optB88-vdW": 1.88, "RPBE": 2.42}, "in_rev-vdW-DF2": {"copies_by_their_bonds": {"C to 1 Si and 4 Ti": 2, "C to 2 Si and 4 Ti": 1, "C to 2 Si and 5 Ti": 1}, "bonds_to_the_slab_Å": {"C–Si": "1.80 to 1.98", "C–Ti": "1.96 to 2.57"}, "to_the_nearest_other_copy_Å": "4.10 to 4.35", "copies_under_a_slab_atom": 4, "mean_bader_charge_e": -2.14, "work_function_eV": 4.55, "largest_move_of_a_slab_atom_Å": 1.23, "the_last_copy_is_bonded": "C to 2 Si and 5 Ti", "the_last_copy's_wavenumbers_cm-1": "363 549 635", "structure_Å": "C 2.98 6.49 -0.63; C 5.25 0.98 -0.22; C -3.70 8.32 -0.23; C -2.05 2.48 -1.33"}}, {"copies": 6, "per_nm²": 6.2, "mean_of_all_copies_eV": {"rev-vdW-DF2": 1.96, "r²SCAN+rVV10": 2.21, "optB88-vdW": 1.92, "RPBE": 2.39}, "in_rev-vdW-DF2": {"copies_by_their_bonds": {"C to 2 Si and 3 Ti": 2, "C to 2 Si and 4 Ti": 1, "C to 2 Si and 5 Ti": 1, "C to 2 Si and 2 Ti": 1, "C to 3 Si and 2 Ti": 1}, "bonds_to_the_slab_Å": {"C–Si": "1.81 to 2.23", "C–Ti": "2.02 to 2.61"}, "to_the_nearest_other_copy_Å": "2.82 to 3.95", "copies_under_a_slab_atom": 3, "mean_bader_charge_e": -2.19, "work_function_eV": 4.77, "largest_move_of_a_slab_atom_Å": 1.64, "the_last_copy_is_bonded": "C to 3 Si and 2 Ti", "the_last_copy's_wavenumbers_cm-1": "407 449 672", "structure_Å": "C -0.55 2.86 -0.38; C 6.03 1.93 -0.43; C 3.87 6.30 -0.33; C -3.00 7.49 -0.51; C 2.93 2.51 0.25; C -1.44 5.53 0.78"}}, {"copies": 8, "per_nm²": 8.2, "mean_of_all_copies_eV": {"rev-vdW-DF2": 2.0, "r²SCAN+rVV10": 2.22, "optB88-vdW": 1.95, "RPBE": 2.41}, "in_rev-vdW-DF2": {"copies_by_their_bonds": {"C to 2 Si and 2 Ti": 4, "C to 2 Si and 4 Ti": 2, "C to 1 Si and 4 Ti": 2}, "bonds_to_the_slab_Å": {"C–Si": "1.81 to 2.25", "C–Ti": "1.99 to 2.54"}, "to_the_nearest_other_copy_Å": "2.82 to 3.52", "copies_under_a_slab_atom": 7, "mean_bader_charge_e": -2.07, "work_function_eV": 4.82, "largest_move_of_a_slab_atom_Å": 1.73, "the_last_copy_is_bonded": "C to 1 Si and 4 Ti", "the_last_copy's_wavenumbers_cm-1": "328 473 756", "structure_Å": "C 2.89 2.43 0.35; C 0.66 7.16 0.57; C 3.42 6.19 -0.40; C 7.19 5.32 0.43; C -3.82 8.16 -0.38; C 5.57 2.42 -0.55; C 2.81 8.99 0.55; C 9.48 2.71 -0.46"}}, {"copies": 10, "per_nm²": 10.3, "mean_of_all_copies_eV": {"rev-vdW-DF2": 2.18, "r²SCAN+rVV10": 2.38, "optB88-vdW": 2.13, "RPBE": 2.59}, "in_rev-vdW-DF2": {"copies_by_their_bonds": {"C to 2 Si and 2 Ti": 5, "C to 2 Si and 4 Ti": 2, "C to 2 Si and 3 Ti": 1, "C to 1 Si and 4 Ti": 1, "C to 1 Si and 2 Ti": 1}, "bonds_to_the_slab_Å": {"C–Si": "1.75 to 2.16", "C–Ti": "1.94 to 2.43"}, "to_the_nearest_other_copy_Å": "2.75 to 3.12", "copies_under_a_slab_atom": 6, "mean_bader_charge_e": -2.05, "work_function_eV": 4.94, "largest_move_of_a_slab_atom_Å": 1.69, "the_last_copy_is_bonded": "C to 2 Si and 2 Ti", "the_last_copy's_wavenumbers_cm-1": "473 579 654", "structure_Å": "C 5.61 1.93 -0.54; C -2.45 8.06 -0.62; C 9.34 0.88 0.44; C 2.78 2.59 0.57; C -1.63 5.83 0.77; C 3.07 6.95 -0.34; C 4.80 4.47 0.61; C -1.54 3.44 -0.71; C 6.29 7.31 0.96; C 0.31 8.12 0.51"}}], "denser_layers": "With 11 copies PET-MAD's relaxations left no such layer: two copies came within bonding distance (20 starts); one of the slab's atoms left its site (12 starts). DFT didn't try that count. So the last row is where the search ended, and a real layer may saturate before or after it.", "lower_structures": ["In rev-vdW-DF2, with 10 in the cell, a start in which one of the slab's atoms left its site ended 0.31 eV a cell lower, so that layer is at best metastable."], "doubts": ["Some of these results are doubtful; see the notes after them."], "notes_on_the_results": {"doubts": ["With 4, 6, 8, 10 in the cell, atoms of the slab move by up to 1.7 Å, which the listed structures don't show. So those energies include a lifting of atoms or a rebuilding of the face, which wasn't searched for itself. They can lie several eV a cell above the lowest, so no further copy's energy is listed between such a row and the next."]}, "run_times": ["a search for a fragment's layers with the learned potential PET-MAD (76 atoms): 1,686 s on 16 vCPUs (Intel Xeon).", "anneals by molecular dynamics, and relaxations with a learned potential, and not DFT, 5 runs (65 to 74 atoms): 88 to 143 s each on one shared H100.", "relaxations with a learned potential, and not DFT, 5 runs (65 to 74 atoms): 1 to 2 s each on one shared H100.", "rev-vdW-DF2 relaxation of a slab in our DFT code, 23 runs (64 to 74 atoms): 23 to 252 s each on 16 vCPUs (AMD EPYC, Intel Xeon).", "rev-vdW-DF2 single point on a slab in our DFT code, with a search for lower electronic states, 7 runs (64 to 74 atoms): 15 to 638 s each on 16 vCPUs (AMD EPYC, Intel Xeon).", "r²SCAN+rVV10 single point on a slab in our DFT code, with a search for lower electronic states, 6 runs (64 to 74 atoms): 79 to 391 s each on 16 vCPUs (AMD EPYC, Intel Xeon).", "optB88-vdW single point on a slab in our DFT code, with a search for lower electronic states, 6 runs (64 to 74 atoms): 30 to 94 s each on 16 vCPUs (AMD EPYC, Intel Xeon).", "RPBE single point on a slab in our DFT code, with a search for lower electronic states, 6 runs (64 to 74 atoms): 21 to 58 s each on 16 vCPUs (AMD EPYC, Intel Xeon).", "rev-vdW-DF2 force constants of an adsorbate by finite differences in our DFT code, 5 runs (65 to 74 atoms): 62 to 134 s each on 16 vCPUs (AMD EPYC, Intel Xeon)."]}